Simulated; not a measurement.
{"formula": "Mg2Ru12P7", "space_group": "P-6", "property": "plasma frequency and Fermi velocity", "method": {"name": "r²SCAN", "program": "The DFT code and BoltzTraP2 26.3.1", "known_error": "In our tests on 28 metals, its plasma frequencies missed the measured ones by 13% in the median and were mostly too high, most of all in the magnets Fe and FeSn, at 1.7 and 2.6 times the measured."}, "notes": ["BoltzTraP2 interpolated the bands from 234 irreducible k-points. The sums over the Fermi surface are at 300 K, without spin–orbit coupling. The plasma frequency is Drude's, unscreened. All electrons are taken to have one mean free path λ, which isn't calculated. Correlations that make electrons heavier are left out."], "caution": "The crystal's structure or ground state is in some doubt; see the notes after the results.", "structure": {"cell": {"a": 9.397, "c": 3.798}, "sites": [["Mg", "1a", 0, 0, 0], ["Mg", "1d", "1/3", "2/3", 0.5], ["Ru", "3j", 0.1238, 0.4256, 0], ["Ru", "3j", 0.3971, 0.1967, 0], ["Ru", "3k", 0.0337, 0.793, 0.5], ["Ru", "3k", 0.5411, 0.4539, 0.5], ["P", "1e", "2/3", "1/3", 0], ["P", "3j", 0.0596, 0.6359, 0], ["P", "3k", 0.2772, 0.0297, 0.5]], "relaxed_in": "r²SCAN", "starting_structure": "a calculated one from the Alexandria database"}, "values": {"plasma_frequency_eV": 0.99, "rms_fermi_velocity_1e5_m_per_s": 1.14, "resistivity_times_mean_free_path_1e-16_ohm_m2": 61.2, "lowest_plasma_frequency_eV": 0.87, "highest_plasma_frequency_eV": 1.2, "resistivity_times_mean_free_path_along_best_axis_1e-16_ohm_m2": 40.7, "resistivity_times_mean_free_path_along_worst_axis_1e-16_ohm_m2": 82.0}, "ground_state": {"method": "r²SCAN", "program": "dft", "energy_above_hull_meV_per_atom": 7, "magnetic_order": "none"}, "notes_on_the_results": {"notes": ["The plasma frequency is 0.87 eV in the ab plane and 1.20 along c, with a root mean square of 0.99. On their own k-mesh, these sums have 0.40 states per eV and atom at the Fermi level.", "The resistivity times λ is 82.0 × 10⁻¹⁶ Ω m² in the ab plane and 40.7 along c, with a harmonic mean of 61.2.", "The remaining notes are on the crystal's structure and ground state.", "Started from a learned potential's guess instead, DFT relaxes the crystal into another form, with space group P-6 and 13.88 Å³ per atom, which is 7 meV per atom lower.", "The crystal lies 7 meV per atom above another structure of this formula, one from Alexandria in space group P-6 too but with its atoms arranged differently."]}, "run_times": {"this_property": ["r²SCAN single point with band energies, 5 runs (21 atoms, 275 k-points): from 16 s (bands at 35 k-points) to 78 s (bands at 320 k-points) on 16 vCPUs (AMD EPYC), summing to 4.4 min.", "BoltzTraP2, band interpolation and Boltzmann transport, 3 runs (21 atoms): from 2 s (6 bands, 35 irreducible k-points) to 3 s (7 bands, 234 irreducible k-points) on 4 vCPUs (AMD EPYC), summing to 8 s.", "Together these used 70 vCPU-minutes."]}}